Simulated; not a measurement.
{"formula": "YCo3B2", "space_group": "P6/mmm", "property": "electron–phonon coupling and superconductivity", "method": {"name": "An attempt at harmonic phonons and their coupling to the electrons by linear response in r²SCAN, without spin–orbit coupling, and then at the isotropic Eliashberg equations, with an assumed μ* of 0.13, the conventional value (arXiv:cond-mat/9604124), which we take at the phonons' root mean square energy", "program": "dft", "known_error": "In our tests on 39 superconductors it gave 0.3 to 5.5 times the measured transition temperature, and typically 1.3 times, on 20 its λ was typically 1.5 times the value inferred from experiment, and a few metals that hardly superconduct, or don't, got transitions of up to 12 K."}, "notes": ["The remaining notes are on the crystal's structure and ground state.", "r²SCAN puts the magnetic metals Cr, Fe and Co too low in energy beside many of their compounds, so one that has been made can seem unstable, most of all where that element is among its competing phases.", "r²SCAN can give a metal moments that are too large, or that the real one lacks, and can choose the wrong order."], "caution": "Some of these results are doubtful; see the notes after them.", "structure": {"cell": {"a": 5.032, "c": 2.942}, "sites": [["Y", "1a", 0, 0, 0], ["Co", "3g", 0.5, 0, 0.5], ["B", "2c", "1/3", "2/3", 0]], "relaxed_in": "r²SCAN", "starting_structure": "a measured one from the Crystallography Open Database"}, "values": {"electron_phonon_coupling_lambda": null, "superconducting_temperature_K": null}, "ground_state": {"method": "r²SCAN", "program": "dft", "energy_above_hull_meV_per_atom": 34, "magnetic_order": "antiferromagnetic"}, "notes_on_the_results": {"notes": ["No value is given. The ground state has moments, which a run in PBEsol didn't keep, and this calculation is of the crystal without them.", "The run's numbers follow all the same. They may be far off.", "The DFT code relaxed the crystal again in r²SCAN, where its volume is 0.8% smaller. Linear response gave its harmonic phonons and their coupling to the electrons, on a mesh that stands for a supercell 12 Å wide. The electrons' smearing of 0.4 eV, with which the phonons were calculated, can hide a weak charge-density wave. For the sums over the Fermi surface, the phonons and their coupling were interpolated onto a much denser mesh.", "Coupling: λ = 0.32, with 0.53 states per eV per atom at r²SCAN's Fermi level. The phonons that couple have a logarithmic mean of 27.1 meV and a root mean square of 36.9 meV, so λ⟨ω²⟩ = 441 meV². That product goes inversely as the mass of the atoms that move, so it weighs light atoms most, and compares the strength of scattering only between crystals of like masses. The highest phonon is 80.5 meV.", "Phonons under 24.4 meV give half of λ. By wavevector, the 32% of the zone that couples most strongly gives half. The three lowest of the 18 branches give 31%. By the atoms that move, Y gives 0.06, Co gives 0.18 and B gives 0.08.", "Transition: the isotropic Eliashberg equations give none down to 0.1 K with an assumed repulsion of μ* = 0.13, and 0.26 K with 0.10. The anisotropic equations, which let the gap vary over the Fermi surface as it can in a clean crystal, and follow the density of states away from the Fermi level, give 0.20 K.", "The coupling makes the electrons 1 + λ = 1.32 times as heavy, and with that their heat capacity over the temperature is γ = 9.99 mJ/(mol K²) per formula unit. The bands alone give a plasma energy of E = 4.3 eV and a Fermi speed of v = 0.38 × 10⁶ m/s, in the mean over directions. With no isotropic transition, no gap, penetration depth or coherence length is given.", "With an eighth of the points on the mesh for the Fermi surface, λ comes out 1% higher. The full mesh's density of states is within 3% of the converged one. The phonons' own mesh wasn't refined. At q = (0.5, 0, 0) and q = (0.5, 0, 0.5) in the reciprocal axes of the cell that is given, where a distortion would double the primitive cell, the phonons are merely interpolated, so an instability there could be missed."]}, "run_times": {"this_property": ["r²SCAN single point, 2 runs (6 atoms): 4 s (200 k-points) and 9 s (1,700 k-points) on 4 vCPUs (AMD EPYC).", "r²SCAN relaxation (6 atoms, 832 k-points, 7 steps): 14 s on 4 vCPUs (AMD EPYC).", "r²SCAN DFPT electron–phonon coupling with its ground state, Boltzmann resistivity and Eliashberg equations (6 atoms, 972 k-points, 36-point q-mesh, 18,432-point fine k- and q-mesh): 5.9 min on 60 vCPUs (Intel Xeon).", "Together these used 5.9 vCPU-hours."]}}